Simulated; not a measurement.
{"formula": "Co2(OH)3Cl", "space_group": "C2/m", "property": "dielectric response", "method": {"name": "r²SCAN+U (U = 2.3 eV on Co) finite displacements for the vibrations and the Born charges, by forces and Berry phases, and HSE06 perturbation theory for the electronic permittivity, at 0 K, in its magnetic order", "program": "dft", "known_error": "In our tests of this method on magnetic insulators in which HSE06 gave a value, most of them with a U, the electronic permittivity was typically 5% from the measured one (12 crystals, whose mean errors reached 10%), and the static one typically 7% (15, many measured at room temperature, whose mean errors reached 21%), but no tested crystal was molecular or hydrogen-bonded."}, "notes": ["Perturbation theory here doesn't take r²SCAN with spin, so the electronic permittivity is HSE06's, on the same structure.", "Harmonic stretches of bonds to H lie several per cent above the real ones.", "Any group that turns in the real crystal, and would add to the static permittivity, is held here in one orientation.", "The indices and the reflectance, at normal incidence, hold well below the gap and above the vibrations, and the polarisability is by Clausius and Mossotti's relation. A single permittivity is a mean over directions, and the single index and the reflectance follow from the mean electronic permittivity. The principal indices are listed lowest first, and the birefringence is their spread.", "Tensors have x along a and y in the plane of a and b, and a Born tensor is that of the atom at its site's listed position, with a row for each direction of the field. An element's sites are numbered in the structure's order.", "The listed frequencies are harmonic, at Γ and transverse, with each degenerate set given once. Stability away from Γ wasn't calculated.", "The remaining notes are on the crystal's structure and ground state.", "In our tests on oxides, the gap in r²SCAN with a U missed measured ones by 0.5 eV on average, and was about as often too wide as too narrow.", "r²SCAN+U can choose the wrong magnetic order, or give one to a crystal that really has none.", "With a U, an order of the d orbitals can distort a crystal far more than it really does."], "caution": "The crystal's structure or ground state is in some doubt; see the notes after the results.", "values": {"static_permittivity": 5.79, "electronic_permittivity": 3.03, "ionic_permittivity": 2.75, "refractive_index": 1.74, "principal_refractive_indices": [1.73, 1.73, 1.762], "birefringence": 0.032, "reflectance_below_the_gap": 0.073, "electronic_polarisability_Å3_per_formula_unit": 9.46, "static_permittivity_tensor": [[6.72, 0, -0.66], [0, 5.15, 0], [-0.66, 0, 5.49]], "electronic_permittivity_tensor": [[3.09, 0, -0.04], [0, 2.99, 0], [-0.04, 0, 3.01]], "born_charges_e": [{"site": "Co1", "mean": 1.91, "tensor": [[2.19, 0, -0.35], [0, 1.68, 0], [-0.29, 0, 1.87]]}, {"site": "Co2", "mean": 2.09, "tensor": [[1.83, 0, -0.01], [0, 1.82, 0], [-0.12, 0, 2.62]]}, {"site": "Co3", "mean": 2.09, "tensor": [[2.14, 0.36, 0.09], [0.46, 2.3, 0.13], [0.15, 0.17, 1.84]]}, {"site": "O1", "mean": -1.41, "tensor": [[-1.42, 0, 0.15], [0, -1.53, 0], [0.03, 0, -1.28]]}, {"site": "O2", "mean": -1.43, "tensor": [[-1.46, 0.01, -0.02], [-0.1, -1.34, -0.12], [0.02, -0.16, -1.48]]}, {"site": "H1", "mean": 0.45, "tensor": [[0.37, 0, -0.21], [0, 0.26, 0], [-0.16, 0, 0.71]]}, {"site": "H2", "mean": 0.45, "tensor": [[0.6, 0.27, 0.04], [0.23, 0.47, 0.03], [0, 0.01, 0.27]]}, {"site": "Cl", "mean": -1.17, "tensor": [[-1.37, 0, 0.12], [0, -1.05, 0], [0.13, 0, -1.1]]}], "infrared_active_frequencies_cm-1": [94, 99, 109, 138, 141, 170, 174, 175, 188, 201, 202, 303, 325, 330, 351, 372, 418, 427, 454, 458, 465, 714, 730, 742, 817, 861, 862, 3704, 3706, 3721], "permittivity_that_each_adds": [0.02, 0.01, 0.0, 0.14, 0.14, 0.05, 0.16, 0.1, 0.76, 0.0, 0.0, 0.03, 0.2, 0.16, 0.35, 0.0, 0.16, 0.18, 0.01, 0.0, 0.0, 0.03, 0.02, 0.12, 0.0, 0.04, 0.04, 0.01, 0.01, 0.01], "other_optical_frequencies_cm-1": [126, 133, 165, 237, 257, 258, 339, 339, 403, 434, 439, 463, 669, 681, 769, 824, 850, 858, 3702, 3705, 3721], "highest_polar_longitudinal_frequency_cm-1": 3739}, "structure": {"cell": {"a": 10.385, "b": 6.887, "c": 6.219, "beta": 118.01}, "sites": [["Co", "2a", 0, 0, 0], ["Co", "2c", 0, 0, 0.5], ["Co", "4e", 0.25, 0.25, 0], ["O", "4i", 0.2322, 0, 0.1624], ["O", "8j", 0.0329, 0.1964, 0.7708], ["H", "4i", 0.2732, 0, 0.3376], ["H", "8j", 0.0341, 0.3042, 0.2716], ["Cl", "4i", 0.2827, 0, 0.7149]], "relaxed_in": "r²SCAN+U (U = 2.3 eV on Co)", "starting_structure": "a calculated one from the Materials Cloud three-dimensional crystals database, as copied in the data set Massive Atomic Diversity"}, "ground_state": {"method": "r²SCAN+U", "program": "dft", "energy_above_hull_meV_per_atom": 0, "magnetic_order": "ferrimagnetic", "kind_of_order_is_decided_in_this_method": false}, "notes_on_the_results": {"notes": ["Of the 2.75 that the ions add to the mean permittivity, 0.76 comes from the vibration at 188 cm⁻¹ (kinetic energy 49% Co and 49% Cl) and 0.35 from that at 351 cm⁻¹ (64% O and 33% Co). The lowest vibration that adds 0.1 or more is at 138 cm⁻¹ (65% Co and 28% Cl), and adds 0.14. The polar vibrations' mean frequency, weighted by what each adds and taken over inverse squares, is 221 cm⁻¹. That leaves out those under 138 cm⁻¹, which together add only 0.03.", "The lowest optical vibration's kinetic energy is 78% Co and 10% Cl, and the highest one's 94% H.", "The structure's symmetry forbids piezoelectricity.", "For comparison, the crystal was relaxed again and calculated wholly in PBEsol, with a U of 3.32 eV on Co. Its volume there is 2.7% smaller. Its gap on the k-mesh is then 2.20 eV. That gives a mean electronic permittivity of 3.55 and a static one of 6.51, with the lowest vibration at 99 cm⁻¹. That relaxation, and any run in PBEsol with phonons or Berry phases, count in this record's times, but not in its values.", "The remaining notes are on the crystal's structure and ground state.", "The crystal's structure is within 0.1 Å of space group R-3m.", "The crystal's relaxation began in space group R-3m with 18 atoms in the primitive cell, and didn't keep that symmetry.", "The magnetic order is undecided, since the lowest states are too close to rank with confidence."]}, "run_times": {"this_property": ["r²SCAN+U finite-difference Γ-point phonons with their ground state (18 atoms, 48 k-points, spin-polarised): 4.3 min on 16 vCPUs (AMD EPYC).", "r²SCAN+U single point with Berry-phase polarisation, 9 runs (18 atoms, 4×4×4 k-mesh, spin-polarised): 32 to 50 s each on 4 vCPUs (Intel Xeon), summing to 6.6 min.", "r²SCAN+U single point with Berry-phase polarisation, 23 runs (18 atoms, 4×4×4 k-mesh, spin-polarised): 12 to 24 s each on 16 vCPUs, summing to 6.5 min.", "HSE06 single point (18 atoms, 16 k-points, spin-polarised): 75 s on 16 vCPUs (Intel Xeon).", "HSE06 DFPT permittivity and Born charges with their ground state (18 atoms, 16 k-points, further k-points of its own for the field's response, spin-polarised): 4.0 min on 16 vCPUs (AMD EPYC).", "PBEsol+U single point, 4 runs (18 atoms, spin-polarised): from 7 s (24 k-points, light settings) to 12 s (48 k-points) on 4 vCPUs (AMD EPYC), summing to 38 s.", "PBEsol+U single point (18 atoms, 192 k-points, spin-polarised): 12 s on 16 vCPUs (AMD EPYC).", "PBEsol+U search for the lowest filling of the orbitals, 2 runs (18 atoms, 16 k-points, spin-polarised, light settings): 7 to 28 s each on 4 vCPUs (AMD EPYC).", "PBEsol+U relaxation (18 atoms, 48 k-points, spin-polarised, 6 steps): 12 s on 16 vCPUs (AMD EPYC).", "PBEsol+U single point with band energies, 2 runs (18 atoms, 192 k-points, spin-polarised): 13 s (bands at 28 k-points) and 17 s (bands at 116 k-points) on 16 vCPUs (AMD EPYC).", "PBEsol+U DFPT Γ-point phonons, permittivity and Born charges with their ground state (18 atoms, 80 k-points, 96-point k-mesh for the field's response in a reduced basis, spin-polarised): 18 min on 16 vCPUs (Intel Xeon).", "Together these used 9.8 vCPU-hours."]}}